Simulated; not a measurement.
{"formula": "K3BeH5", "space_group": "I4/mcm", "property": "spin–orbit splittings at the band edges", "method": {"name": "r²SCAN with spin–orbit coupling", "program": "dft", "known_error": "In our tests on 11 semiconductors with no atom heavier than tellurium, r²SCAN's split-off energies were typically 5% under the measured ones (in Carrier and Wei, arXiv:cond-mat/0403409), while its gaps are usually too narrow, and its spin splittings have had only one test against measurement (Sakano et al., arXiv:1205.3005)."}, "notes": ["The bands, and so the gap, were made self-consistent with spin–orbit coupling, with no atom moved.", "The crystal has an inversion, which with time reversal keeps every level twofold, so no band's spins are split.", "Coordinates of k are in the reciprocal axes of the conventional cell.", "The remaining notes are on the crystal's structure and ground state.", "The gap in r²SCAN is typically 20 to 30% too narrow, by our tests."], "structure": {"cell": {"a": 7.312, "c": 10.653}, "sites": [["K", "4a", 0, 0, 0.25], ["K", "8h", 0.1775, 0.6775, 0], ["Be", "4b", 0, 0.5, 0.25], ["H", "4c", 0, 0, 0], ["H", "16l", 0.1146, 0.6146, 0.3305]], "relaxed_in": "r²SCAN", "starting_structure": "a calculated one from the Alexandria database"}, "values": {"r²SCAN_gap_without_the_coupling_eV": 4.35, "r²SCAN_gap_with_the_coupling_eV": 4.35, "valence_top_at": "Γ", "conduction_bottom_at": "near k = (0.17, 0, 0)", "valence_spin_splitting_meV": 0, "valence_spin_splitting_coefficient_α_eV_Å": 0, "conduction_spin_splitting_meV": 0, "conduction_spin_splitting_coefficient_α_eV_Å": 0}, "ground_state": {"method": "r²SCAN", "program": "dft", "energy_above_hull_meV_per_atom": 6, "magnetic_order": "none"}, "notes_on_the_results": {"notes": ["Without the coupling, neither edge is a threefold level that lies clear of the other bands, so no split-off energy is given."]}, "run_times": {"this_property": ["r²SCAN+SOC single point with band energies (18 atoms, 75 k-points, with a search for the band edges over many further k-points): 17 s on 16 vCPUs (AMD EPYC)."]}}